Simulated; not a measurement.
{"formula": "Zn7P10", "space_group": "Fdd2", "property": "point defect", "of": {"defect": "S on P's site", "site": ["P", "16b", 0.0798, 0.2482, 0.2149]}, "method": {"name": "r²SCAN supercell at one k-point, searched from several starting structures in PBEsol, corrected for its size, and set against HSE06's band edges", "program": "VASP 6.6.1, with our DFT code for the band edges and the permittivity, and pydefect 0.10.1 for the correction"}, "notes": ["Only the nearest neighbours are listed, so longer bonds may be left out.", "The remaining notes are on the crystal's structure and ground state.", "The gap in r²SCAN is typically 20 to 30% too narrow, by our tests."], "caution": "Some of these results are doubtful; see the notes after them.", "structure": {"cell": {"a": 21.507, "b": 26.074, "c": 4.36}, "sites": [["Zn", "8a", 0, 0, 0], ["Zn", "16b", 0.0002, 0.2019, 0.4709], ["Zn", "16b", 0.1117, 0.2896, 0.6666], ["Zn", "16b", 0.1204, 0.4226, 0.2698], ["P", "16b", 0.036, 0.1376, 0.821], ["P", "16b", 0.0416, 0.0611, 0.6375], ["P", "16b", 0.0439, 0.4402, 0.8615], ["P", "16b", 0.0497, 0.3696, 0.5967], ["P", "16b", 0.0798, 0.2482, 0.2149]], "relaxed_in": "r²SCAN", "starting_structure": "a calculated one from the Materials Cloud three-dimensional crystals database, as copied in the data set Massive Atomic Diversity"}, "values": {"host_band_gap_eV": 2.12, "stable_charges": [1, 0], "further_charges_may_be_stable": true, "transition_levels": [{"charges": "+1/0", "above_valence_band_eV": 2.1, "below_conduction_band_eV": 0.02, "kind": "shallow donor"}], "formation_energy_with_fermi_level_at_valence_band_top_eV": {"+1": -0.61, "0": 1.49}, "formation_energy_with_fermi_level_in_mid_gap_eV": 0.45, "growth_for_these_energies": {"favours_the_defect": "most", "chemical_potentials_from_elements_at_0_K_eV": {"S": -1.77, "P": -0.4}, "in_equilibrium_with": ["the phases into which the crystal would decompose, in its place", "solid ZnP₂ from the Materials Project", "solid Zn₃P₂ from the Materials Project", "solid ZnS from the Materials Project"]}}, "ground_state": {"method": "r²SCAN", "program": "our DFT code", "energy_above_hull_meV_per_atom": 71, "magnetic_order": "none"}, "notes_on_the_results": {"notes": ["Charges from +1 to −1 were calculated, in a supercell of 102 atoms whose images lie 12.6 Å apart. There, at one mean-value k-point, away from Γ, VASP relaxed twelve defect structures with PBEsol, and then, with r²SCAN, the best at each charge that the defect held. A relaxation stops, often at its first step in the second functional, once it is predicted to gain under 4 meV more in the first or 8 meV in the second, and that gain is counted. One that runs out of steps may have up to 50 meV left. The size correction (after Kumagai and Oba) uses a static permittivity of 18 to 20 by axis. Of three sites it is on the one that is lowest at a charge of +1, by 1.12 and 1.17 eV in PBEsol. Its other charges were started only there, and on another site its levels may differ. Of the five sites that P has, only three were calculated.", "Aligned by the mean electrostatic potential, HSE06's valence-band top lies 0.28 eV below r²SCAN's, and its conduction-band bottom 0.14 eV above r²SCAN's, whose gap is 1.69 eV with the supercell's settings. Unless it is said below, a deep level stays put while those edges move, so its depth changes by that edge's shift.", "The level (+1/0) is shallow: no deeper state of its electron was found by a search that began in PBEsol, and a hydrogen-like model with a calculated band mass of 0.44 free-electron masses binds it by roughly 0.017 eV.", "At a charge of +1, it has 4 Zn at 2.36 to 2.49 Å, where P had 5 Zn at 2.35 to 2.71 Å (of which 1 Zn is now 3.58 Å away), and one Zn atom has moved 0.7 Å away from the defect's site.", "These energies put the crystal 71 meV per atom above its competing phases of other formulas, so it is taken as level with them, which narrows the chemical potentials' range or fixes them.", "At a charge of −1 the extra electrons spread widely from each of the search's usual starting structures that settled in PBEsol, whose conduction band lies too low. So four distorted starting structures were relaxed again at a k-point where that band lies 0.08 eV higher. None gave a settled structure with those electrons localised in the gap. A DX centre isn't ruled out.", "With the Fermi level less than 0.61 eV above the valence-band top its energy is below zero, so it would form until it had pushed the Fermi level back. No growth is in equilibrium with so unstable a crystal. Its own atoms' chemical potentials are on average 0.07 eV higher than those that are used, and one element's may be many times that, which would shift the formation energies, but not the levels."], "on_the_method": {"known_error": "Twenty donors' levels were 0.15 eV from measured ones on average, but the seven deeper than 0.1 eV were 0.4 off and the worst 1.4; formation energies were 0.5 eV off for Schottky and Frenkel pairs, nearly all in halides, and a like calculation of neutral oxygen vacancies was 0.8 eV off."}}, "run_times": {"this_property": ["Our DFT code, r²SCAN single point (34 atoms, 24 k-points): 27 s on 4 vCPUs (AMD EPYC).", "Our DFT code, HSE06 single point with band energies (34 atoms, 24 k-points, bands at 4 k-points): 5.6 min on 32 vCPUs (AMD EPYC).", "Our DFT code, r²SCAN single point with band energies (34 atoms, 40 k-points, bands at 4 k-points): 17 s on 16 vCPUs (AMD EPYC).", "Our DFT code, r²SCAN DFPT Γ-point phonons, permittivity and Born charges with their ground state (34 atoms, 36 k-points, 243-point k-mesh for the density and further k-points of its own for the field's response): 6.6 min on 16 vCPUs (AMD EPYC).", "pydefect, finite-size charge corrections, 12 runs: 2 to 3 s each on 4 vCPUs (AMD EPYC), summing to 28 s.", "Its runs, timed or not, include those on the perfect crystal, and any on an element, but not those behind its hull of competing phases."]}}